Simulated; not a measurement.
{"material": "amorphous Si₇₈Ge₁₂Al₁₀ oxide", "nominal_atomic_percent": {"Al": 3.39, "Ge": 4.07, "O": 66.1, "Si": 26.44}, "how_its_cells_were_made": "The learned potential PET-MAD-S 1.6 cooled 6 melts of about 100 atoms (starting temperature 4200 to 4500 K) at 92 to 99 K/ps, with its pressure corrected to DFT's, to 45% of their starting temperature, and then to 300 K in a few ps. VASP, in r²SCAN+rVV10 without spin, then relaxed each glass's atoms and volume at 0 K. Springs kept the hot anions from pairing. So fast a quench leaves more disorder than a real glass has, and the composition may really crystallise or unmix.", "cells": 5, "density": {"method": "The volume that VASP's r²SCAN+rVV10 gave after the learned potential's quench.", "known_error": "It was 4% from the measured density (root mean square) in 45 oxide glasses and dense films.", "g_per_cm3": 2.42}, "thermal_conductivity": {"method": "Calculated by the harmonic theory of Allen and Feldman, in r²SCAN+rVV10 without spin, by our plane-wave PAW DFT code. That relaxed each cell's atoms again at its volume, to 0.003 eV/Å, and found its force constants by perturbation theory, at 500 eV and Γ. They were interpolated to 4×4×4 wavevectors, with the long-ranged forces of the Born charges. A mode's diffusivity sums its couplings to the others by the heat flux, and we gave that sum's delta function a Gaussian's standard deviation of 1.4 to 1.5 meV, which is four spacings of the lower half of the modes. The modes have Bose–Einstein statistics, and the structure is frozen at every temperature. Anharmonicity, the long free paths of sound waves, any electrons' heat and a film's interfaces are left out.", "known_error": "It usually reads low, and it failed its check on films. For about 55 bulk oxide glasses at room temperature, it gave a median 0.8 of the measured value, and 0.65 to 1.1 for eight in ten. About a quarter of those were measured as diffusivities, which we multiplied by our own heat capacities. For 19 oxide and nitride films the median was 0.8 too, but that range was 0.5 to 1.6, and it predicted the changes between one laboratory's films no better than assuming none. In–Zn and In–Ga–Zn oxides read 0.45 to 0.75, and no oxide of Hf or Zr could be checked. Other temperatures are nearly unchecked, and the cold values can be much lower still, as Si₃N₄'s was at 100 K.", "numerical_tests": "In tests on three to fourteen oxide cells each, other k-points, a higher cutoff or HSE06 moved the value at 300 K by under 2%. Twice the atoms moved Al₂O₃'s by 2%, and SiO₂'s by −1 ± 8%. VASP's force constants, with our own sum, agreed within 3% in two cells.", "at_300_k_w_per_m_k": 0.829, "its_standard_error_over_the_cells": 0.007, "by_cell_at_300_k_w_per_m_k": {"1": 0.808, "2": 0.822, "3": 0.834, "4": 0.832, "5": 0.851}, "thermal_diffusivity_at_300_k_mm2_per_s": 0.497, "by_temperature_w_per_m_k": {"100 K": 0.434, "150 K": 0.59, "200 K": 0.696, "250 K": 0.772, "300 K": 0.829, "400 K": 0.909, "500 K": 0.959, "600 K": 0.992}}, "minimum_thermal_conductivity": {"method": "Cahill and Pohl's formula, for comparison, with the speeds of sound from Voigt's averages of VASP's r²SCAN+rVV10 elastic constants. For those a learned potential proposed how the ions follow a strain.", "known_error": "For about 75 oxides and nitrides, the value at 300 K was a median 1.0 times the measured one, and 0.7 to 1.6 for eight in ten. Such cells' Young's moduli average about a fifth under the measured ones, so the speeds are probably a tenth low.", "longitudinal_and_transverse_speeds_km_per_s": [5.48, 3.35], "at_300_k_w_per_m_k": 0.98, "at_high_temperature_w_per_m_k": 1.1}, "thermodynamics": {"method": "Our harmonic sums over the same r²SCAN+rVV10 modes of our DFT code, at constant volume.", "known_error": "They weren't checked against measurements. They leave out anharmonicity, expansion, the glass transition and the configurational entropy.", "heat_capacity_j_per_g_k": {"100 K": 0.254, "150 K": 0.394, "200 K": 0.511, "250 K": 0.609, "300 K": 0.691, "400 K": 0.816, "500 K": 0.901, "600 K": 0.959}, "vibrational_entropy_at_300_k_j_per_k_and_mole_of_atoms": 14.7, "zero_point_energy_mev_per_atom": 101.0}, "vibrations": {"method": "Our sums over the same harmonic r²SCAN+rVV10 modes and Allen–Feldman diffusivities of our DFT code, with the cells pooled. A participation ratio is 1 where all atoms share a mode's energy equally.", "known_error": "They weren't checked against measurements. In four cells of various glasses, VASP's wavenumbers agreed within about 5 cm⁻¹ (root mean square). So small a cell describes the lowest band poorly, and overstates a localised mode's participation ratio.", "columns": ["per cent of the modes", "their mean diffusivity in mm²/s", "per cent of the conductivity at 300 K", "their mean participation ratio at Γ", "per cent of the infrared intensity at Γ, by the Born charges of every cell"], "by_wavenumber_per_cm": {"0 to 100": [6.6, 0.917, 19.8, 0.46, 0.1], "100 to 200": [11.9, 0.765, 28.9, 0.48, 0.5], "200 to 300": [12.9, 0.547, 20.8, 0.47, 1.8], "300 to 400": [13.1, 0.405, 14.0, 0.47, 5.1], "400 to 500": [10.6, 0.277, 6.8, 0.43, 8.6], "500 to 600": [5.6, 0.227, 2.4, 0.35, 3.2], "600 to 700": [5.9, 0.258, 2.4, 0.3, 3.9], "700 to 800": [6.9, 0.252, 2.2, 0.28, 6.0], "800 to 900": [6.0, 0.145, 0.9, 0.19, 6.8], "900 to 1000": [3.9, 0.075, 0.2, 0.08, 14.3], "1000 to 1100": [8.1, 0.174, 0.8, 0.19, 35.4], "1100 to 1200": [6.7, 0.266, 0.7, 0.2, 12.1], "1200 to 1300": [1.9, 0.221, 0.1, 0.09, 2.3]}}, "dielectric_response": {"method": "Perturbation theory in r²SCAN+rVV10 by our DFT code, on a shifted 2×2×2 mesh, with the ions' part from the harmonic modes at Γ. One soft mode can dominate that part in a cell, so these are medians over every cell.", "known_error": "These weren't themselves checked against measurements. In 356 oxide cells both constants were a median 2% above those of a method in VASP, whose static constant erred by about 25% against measured oxides. That one was 1.6 to 1.8 times too high for five of nine films with much La or Zr, and only 0.4 to 0.6 of the four highest measured constants, those of Nb₂O₅, SrTa₂O₆, LaLuO₃ and a bismuth borate.", "electronic_dielectric_constant": 2.18, "static_dielectric_constant": 4.08, "mean_born_charges_e": {"Al": 2.6, "Ge": 3.07, "O": -1.61, "Si": 3.2}}, "notes_on_the_results": {"remarks": ["One melt gave no relaxation. The relaxation stalled."]}, "run_times": ["r²SCAN+rVV10 relaxation, perturbation theory with a field and Allen–Feldman sums in our DFT code, 5 runs (98 to 103 atoms): 423 to 821 s each on 16 vCPUs (AMD EPYC)."]}